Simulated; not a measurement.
{"compound": "Ti(C4H9Se)2(C5H5)2", "formula": "C18H28Se2Ti", "g_per_mol": 450.2, "ligands_with_charges_guessed_from_their_bond_lengths": {"C4H9Se": "CC(C)(C)[Se-], bound by 1 Se", "C5H5": "c1cc[cH-]c1, bound by 5 C"}, "crystal": "The start is a measured structure (at 120 K, Hector et al., 2008, doi:10.1021/cm800802g; COD 4001228). Some of its sites were disordered, and only one of each was kept. As it's used here, it's in C2/c and is made of molecules, with 2 C18H28Se2Ti in a primitive cell.", "method": "Plane-wave PAW DFT in VASP 6.6.1, at 520 eV, without spin–orbit coupling. rev-vdW-DF2 relaxed the crystal, with its cell and in its starting symmetry unless a mode at Γ proved clearly unstable, and the free molecule. r²SCAN-D4, r²SCAN+rVV10 and, in all but the dearest crystals, PBE0-D4 are single points on those structures. The compound is taken to stay this crystal and to evaporate whole: melting, other crystal forms, the loss of a ligand and decomposition weren't calculated, so a value doesn't show that it can be sublimed. Each molecule is in a cube that keeps it over 9 Å from its images, with a dipole correction. The crystal's k-mesh is 2×2×2 for its energies, in a primitive cell of 9.3×9.4×12.9 Å. PBE0's exact exchange is cut off at 7 Å in both phases. No larger or smaller molecule was tried in the vapour. Every method shares rev-vdW-DF2's harmonic vibrations. The crystal has no thermal expansion or disorder, which overstates the entropy of sublimation and the pressure. The gas is ideal, with one conformer and any mirror image. Above its melting point the real pressure is the liquid's, which is lower. The vibrations come from finite differences, of 0.015 Å in the gas and 0.015 Å in the crystal, in a cell of 294 atoms at one k-point, with Phonopy and no dipole–dipole correction. Imaginary modes count as real, and none as under 8 cm⁻¹. By our own approximation, each group that can turn has a weak further spring, so that its entropy tends to a free rotor's and doesn't grow without limit.", "known_errors": ["In a check against measurements, rev-vdW-DF2 met our marks for enthalpies and temperatures, but missed our mark for changes between like compounds. They're mostly halides, carbonyls, cyclopentadienyls and β-diketonates, with no amide or alkoxide. Some vibrations, single points and gases' shapes were redone after its first scores.", "On 69 measured crystals the enthalpy's mean error was 13% in rev-vdW-DF2, 13% in r²SCAN-D4, 19% in r²SCAN+rVV10 and 11% in PBE0-D4, with biases of +8%, +3%, +17% and +3%. Part of that is the measurements', as two of one compound differ by 13% on average, in the 39 that have several. In rev-vdW-DF2 the change between 92 like pairs was off by 14 kJ/mol (81% of its mean size), with the right sign in 40 of the 53 changes of 10 kJ/mol or more.", "On 29, the kelvins at which a measured pressure is reached were off by 8%, 12%, 8% and 12%, in that order of methods, and the pressures by a mean 1.0, 1.6, 1.0 and 1.7 powers of ten. For the 16 metal-organics, hypothetical packings included, log10 of the calculated pressure over the measured one averaged +1.2, +1.9, +0.1 and +2.4, and 9 M(acac)3's entropies of sublimation were 12 to 20% too high, which r²SCAN+rVV10's high enthalpies offset.", "Hypothetical packings were off by 24% in 25 enthalpies and 15% in 6 temperatures, in rev-vdW-DF2. The worst temperature, ZrBr4's, was off by -44%.", "A second DFT program, our DFT code, repeated 44 early crystals' static energies on the same structures. It differed by a mean 1.5% in r²SCAN+rVV10, but was always lower in rev-vdW-DF2: by 4 to 7% for compounds with carbon, and by up to 18% for halides.", "In small crystals, 680 eV (six tested) or finer grids (five) moved the static energies by 0.6% at most. Another 3 Å on the least vacuum and the mesh's least repeat (eleven) moved them by up to 0.3%, or 2% in SbI3. A larger cell for the vibrations moved six crystals' entropies by up to 1.6%, and their lowest optical modes by up to 7%, but in 39 whose first cell had forces of over 0.04 eV/Å it moved the entropy by up to 6%, and in 17 of those a low mode by 10 to 58%. ", "For a random 30 early molecules of over 35 atoms, a longer search of the gas's shapes, from another seed, gained at most 0.6 kJ/mol (0.3% of the static energy). "], "spin": {"net_unpaired_electrons": "0", "about": "The lowest that was found in r²SCAN, for the molecule in its starting shape. It's held in both phases, with the crystal's molecules parallel.", "others_in_kJ_per_mol_above_it": {"2": 146}}, "sublimation": [{"change": "Ti(C4H9Se)2(C5H5)2, crystal → Ti(C4H9Se)2(C5H5)2, gas", "static_energy_kJ_per_mol": {"rev-vdW-DF2": 130.9, "r²SCAN-D4": 109.1, "r²SCAN+rVV10": 129.6, "PBE0-D4": 108.2, "range": "22.7 kJ/mol, 19% of their mean size"}, "enthalpy_at_298_K_kJ_per_mol": {"rev-vdW-DF2": 129.0, "r²SCAN-D4": 107.2, "r²SCAN+rVV10": 127.6, "PBE0-D4": 106.3, "range": "22.7 kJ/mol, 19% of their mean size"}, "entropy_at_298_K_and_1_bar_J_per_mol_K": 198, "zero_point_change_kJ_per_mol": 1.2}], "vapour_pressure_over_the_crystal": {"°C": [25, 200, 250, 300], "log10_Pa": {"r²SCAN-D4": [4.5, 5.4], "r²SCAN+rVV10": [-7.0, 1.2, 2.5, 3.6], "PBE0-D4": [-3.3, 3.5, 4.6, 5.5]}, "K_at_which_it_is_133_Pa_(1_Torr)": {"rev-vdW-DF2": 514, "r²SCAN-D4": 425, "r²SCAN+rVV10": 508, "PBE0-D4": 421, "range": "93 K, 20% of their mean size"}}, "parts_of_the_first_static_energy_kJ_per_mol": {"parting_the_rigid_molecules_in_rev-vdW-DF2": 134.9, "their_relaxing_in_the_gas_in_rev-vdW-DF2": -4.0, "the_D4_term_of_r²SCAN-D4": 78.3, "the_D4_term_of_PBE0-D4": 124.9}, "in_rev-vdW-DF2": {"mean_bonds_Å": {"measured": {"Ti–Se": 2.542, "Ti–C": 2.384}, "relaxed_crystal": {"Ti–Se": 2.551, "Ti–C": 2.398}, "gas": {"Ti–Se": 2.545, "Ti–C": 2.399}}, "crystal": {"density_g_per_cm3": 1.622, "short_contacts_between_molecules_Å": {"H···H": 2.13, "C···H": 2.84, "C···C": 3.52}, "lowest_optical_modes_at_Γ_cm-1": "4 7 24 28 34 40 41 48 54 57 58 61", "space_group": "C2/c", "hall_symbol": "-C 2yc", "cell_Å_and_degrees": [16.34, 9.329, 12.889, 90.0, 110.179, 90.0], "fractional_sites": "Se 0.8994 0.5611 0.2992; Ti 0.5000 0.2367 0.2500; C 0.8368 0.2777 0.2547; C 0.7359 0.4593 0.1355; C 0.8696 0.3837 0.0955; C 0.8310 0.4129 0.1854; C 0.8742 0.7603 0.0862; C 0.8955 0.8974 0.1366; C 0.9431 0.7168 0.0506; C 0.9768 0.9399 0.1291; C 0.5070 0.3279 0.0779; H 0.8128 0.2962 0.3236; H 0.9046 0.2387 0.2898; H 0.7957 0.1929 0.2018; H 0.6991 0.3757 0.0771; H 0.7272 0.5605 0.0892; H 0.7060 0.4715 0.1996; H 0.8402 0.2843 0.0515; H 0.9409 0.3697 0.1296; H 0.8551 0.4693 0.0331; H 0.8153 0.7003 0.0775; H 0.8556 0.9596 0.1726; H 0.9468 0.6176 0.0080; H 0.5107 0.5403 0.1588; H 0.5678 0.3268 0.0613"}, "gas": {"Ti(C4H9Se)2(C5H5)2": {"search": "The learned potential OrbMol-v2 relaxed 32 shaken starts, with any groups turned, and no other isomer tried. DFT relaxed the shape that it has in the crystal's start, and the potential's lowest. The second ended lower, by 0.9 kJ/mol.", "ligand_atoms_at_bonding_distance": "Ti has 10 C and 2 Se", "dipole_D": 1.77, "symmetry_within_0.3_Å": {"symmetry_number": 1, "is_chiral": true}, "lowest_modes_cm-1": "35 56 60 72 77 89 94 102 110 131 132 149", "structure_Å": "Se -0.771 -1.502 -1.024; Se 0.487 1.947 0.258; Ti 0.425 -0.505 0.977; C -3.058 0.439 -0.944; C -2.587 -0.809 -3.062; C -3.638 -2.010 -1.134; C 0.504 1.722 -2.659; C 0.974 3.963 -1.636; C 2.762 2.220 -1.675; C -2.659 -0.908 -1.535; C 1.260 2.461 -1.562; C -1.727 -0.814 1.992; C -0.768 -1.546 2.741; C -1.421 0.560 2.114; C 0.111 -0.614 3.354; C -0.272 0.685 2.949; C 1.773 -2.356 0.215; C 2.000 -2.200 1.599; C 2.249 -1.185 -0.444; C 2.610 -0.930 1.804; C 2.780 -0.315 0.540; H -3.968 0.802 -1.456; H -2.266 1.194 -1.069; H -3.297 0.367 0.125; H -3.592 -0.577 -3.460; H -2.251 -1.755 -3.512; H -1.899 -0.013 -3.382; H -3.353 -2.977 -1.576; H -4.652 -1.753 -1.494; H -3.696 -2.141 -0.044; H -0.568 1.974 -2.636; H 0.592 0.629 -2.560; H 0.901 2.018 -3.648; H -0.102 4.172 -1.531; H 1.305 4.351 -2.617; H 1.510 4.514 -0.849; H 3.131 2.688 -2.606; H 3.010 1.152 -1.730; H 3.311 2.673 -0.834; H -2.546 -1.248 1.430; H -0.732 -2.629 2.837; H -1.951 1.383 1.646; H 0.943 -0.860 4.007; H 0.216 1.616 3.226; H 1.314 -3.216 -0.265; H 1.745 -2.921 2.372; H 2.201 -1.000 -1.514; H 2.919 -0.507 2.756; H 3.228 0.657 0.375"}}}, "run_times": ["r²SCAN single point on a molecule, to choose its spin, in VASP, 2 runs (49 atoms): 85 to 132 s each on 16 vCPUs (AMD EPYC).", "rev-vdW-DF2 relaxation of a crystal and its cell in VASP (98 atoms): 3,353 s on 16 vCPUs (Intel Xeon).", "rev-vdW-DF2 force constants of a crystal by finite differences in VASP, 8 runs (294 atoms): 2,193 to 2,819 s each on 32 vCPUs (AMD EPYC, Intel Xeon).", "phonons and free energies from the force constants, in Phonopy (98 atoms): 5 s on 4 vCPUs (AMD EPYC).", "single points on a crystal, up to r²SCAN+rVV10, in VASP (98 atoms): 1,009 s on 16 vCPUs (AMD EPYC).", "single points on a crystal, up to PBE0, in VASP (98 atoms): 28,518 s on 16 vCPUs (AMD EPYC).", "rev-vdW-DF2 single point on a molecule in its crystal's shape, in VASP (49 atoms): 188 s on 16 vCPUs (AMD EPYC).", "a search of a molecule's shapes, with the learned potential OrbMol-v2 (49 atoms): 301 s on 8 vCPUs (AMD EPYC).", "rev-vdW-DF2 relaxation of a molecule in VASP, 2 runs (49 atoms): 1,186 to 2,157 s each on 16 vCPUs (AMD EPYC).", "rev-vdW-DF2 force constants of a molecule by finite differences in VASP, 8 runs (49 atoms): 2,052 to 3,881 s each on 16 vCPUs (AMD EPYC).", "single points on a molecule, up to r²SCAN+rVV10, in VASP (49 atoms): 485 s on 16 vCPUs (AMD EPYC).", "single points on a molecule, up to PBE0, in VASP (49 atoms): 865 s on 16 vCPUs (AMD EPYC)."]}